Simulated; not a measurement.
{"formula": "MnTiTeO6", "space_group": "P-31c", "property": "electronic permittivity and Born charges", "method": {"name": "HSE06 perturbation theory, with the ions held, on the structure from r²SCAN+U (U = 1.7 eV on Mn and 1.4 eV on Ti), in its magnetic order", "program": "dft", "known_error": "In our tests of HSE06 on 15 magnetic insulators, beside four in which it gave no value or didn't finish, the electronic permittivity was typically 6% from the measured one, and no crystal's mean error was much over 10%, except in two compounds of Eu, whose values were 20 and 51% too high."}, "notes": ["The indices and the reflectance, at normal incidence, hold well below the gap and above the vibrations, and the polarisability is by Clausius and Mossotti's relation. A single permittivity is a mean over directions, and the single index and the reflectance follow from the mean electronic permittivity. The principal indices are listed lowest first, and the birefringence is their spread.", "Tensors have x along a and y in the plane of a and b, and a Born tensor is that of the atom at its site's listed position, with a row for each direction of the field.", "The structure's stability wasn't tested in HSE06.", "The values leave out spin–orbit coupling.", "The remaining notes are on the crystal's structure and ground state.", "In our tests on oxides of divalent Mn or Ni, the gap in r²SCAN with a U was mostly too narrow, by up to 1.8 eV.", "r²SCAN+U can choose the wrong magnetic order, or give one to a crystal that really has none."], "structure": {"cell": {"a": 5.12, "c": 9.267}, "sites": [["Mn", "2b", 0, 0, 0], ["Ti", "2c", "1/3", "2/3", 0.25], ["Te", "2d", "2/3", "1/3", 0.25], ["O", "12i", 0.0064, 0.3643, 0.6366]], "relaxed_in": "r²SCAN+U (U = 1.7 eV on Mn and 1.4 eV on Ti)", "starting_structure": "a calculated one from the Alexandria database"}, "values": {"electronic_permittivity": 4.26, "refractive_index": 2.06, "principal_refractive_indices": [1.872, 2.152, 2.152], "birefringence": 0.281, "reflectance_below_the_gap": 0.12, "electronic_polarisability_Å3_per_formula_unit": 13.1, "electronic_permittivity_tensor": [[4.63, 0, 0], [0, 4.63, 0], [0, 0, 3.5]], "born_charges_e": [{"site": "Mn", "mean": 2.76, "tensor": [[2.62, 0.06, 0], [-0.06, 2.62, 0], [0, 0, 3.05]]}, {"site": "Ti", "mean": 5.16, "tensor": [[6.07, 0, 0], [0, 6.07, 0], [0, 0, 3.33]]}, {"site": "Te", "mean": 5.04, "tensor": [[5.94, 0, 0], [0, 5.94, 0], [0, 0, 3.24]]}, {"site": "O", "mean": -2.16, "tensor": [[-2.99, -0.48, 0.52], [-0.38, -1.89, -0.32], [0.47, -0.42, -1.6]]}]}, "ground_state": {"method": "r²SCAN+U", "program": "dft", "energy_above_hull_meV_per_atom": 30, "magnetic_order": "antiferromagnetic"}, "run_times": {"this_property": ["HSE06 single point (18 atoms, 32 k-points, spin-polarised): 35 s on 16 vCPUs (AMD EPYC).", "HSE06 DFPT permittivity and Born charges with their ground state (18 atoms, 32 k-points, further k-points of its own for the field's response, spin-polarised): 2.6 min on 32 vCPUs (AMD EPYC).", "Together these used 93 vCPU-minutes."]}}